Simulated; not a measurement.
{"formula": "FeCl2F", "space_group": "Pnna", "property": "altermagnetism and spin splitting", "method": {"name": "r²SCAN+U (U = 2.5 eV on Fe)", "program": "dft", "known_error": "Its classing of a given order agreed with a second analysis for all 137 antiferromagnets in our tests, and r²SCAN overstated the largest splitting by 40% in the one metal that we set against photoemission (Yang et al., arXiv:2405.12575)."}, "notes": ["The remaining notes are on the crystal's structure and ground state.", "In our tests on five chlorides and bromides, the gap in r²SCAN with a U was up to 1.5 eV too narrow. We have tested no fluoride, whose gap may be several eV too narrow.", "r²SCAN+U can choose the wrong magnetic order, or give one to a crystal that really has none."], "values": {"is_altermagnet": true, "largest_spin_moment_within_a_sphere_μB": 3.91, "wave_type": "d", "mean_splitting_in_the_top_1_eV_of_filled_states_eV": 0.048, "mean_splitting_in_the_bottom_1_eV_of_empty_states_eV": 0.024, "largest_splitting_in_those_filled_states_eV": 0.285, "is_clearly_below_other_sorts_of_order": true, "best_other_order_less_best_altermagnet_meV_per_magnetic_atom": 1.1}, "structure": {"cell": {"a": 6.148, "b": 5.386, "c": 9.432}, "sites": [["Fe", "4c", 0.25, 0, 0.1049], ["Cl", "8e", 0.0765, 0.2373, 0.922], ["F", "4d", 0.1721, 0.25, 0.25]], "relaxed_in": "r²SCAN+U (U = 2.5 eV on Fe)", "starting_structure": "a calculated one from the Open Quantum Materials Database"}, "ground_state": {"method": "r²SCAN+U", "program": "dft", "energy_above_hull_meV_per_atom": 74, "magnetic_order": "antiferromagnetic"}, "notes_on_the_results": {"notes": ["In the calculated order, spins are parallel out to 3.66 Å, and opposed in all of the Fe–Fe pairs at 3.84 Å and in none at 5.39 Å. The real crystal's pattern can be another.", "It is an altermagnet, of d-wave type. No translation or inversion takes one spin's atoms to the other's, but a twofold rotation does. So the two spins' bands are split, with a sign that changes across two surfaces through Γ. Of the orders that were searched, the best that isn't an altermagnet lies 1.1 meV per Fe higher. That compares the best order of each sort on the structure and k-points of the search's rougher runs, and so leaves out what each gains by relaxing. An order that alternates from cell to cell is no altermagnet. For each of the 7 distinct ways to double the cell, the one that is most like this order was also run, with no atom moved from this order's own relaxed structure. The lowest of those, which alternates across the (100) planes, lies 1.1 meV per Fe higher. The energy that is given for the best other order counts the lowest of the doubled cells too.", "The splittings leave out spin–orbit coupling, and are between each band and the same band of the other spin at its k-point. A mean splitting is over a mesh of 251 k-points that is skewed to keep off the planes where symmetry allows no splitting. The largest splitting found in the top 1 eV of the filled states is 0.28 eV, between −0.90 and −0.61 eV from the valence top, at a point near k = (0.18, 0.17, 0.41). Bands are paired in order of energy, which understates a splitting where they cross. Here k is in the reciprocal axes of the conventional cell."]}, "run_times": {"this_property": ["r²SCAN+U single point with band energies (16 atoms, 120 k-points, bands at 125 k-points, spin-polarised): 26 s on 16 vCPUs (AMD EPYC).", "r²SCAN+U single point, 8 runs (spin-polarised): from 8 s (16 atoms, 64 k-points) to 37 s (32 atoms, 32 k-points) on 16 vCPUs (Intel Xeon), summing to 2.8 min.", "Together these used 52 vCPU-minutes."]}}